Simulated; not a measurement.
{"formula": "Ge2S3I2", "space_group": "P-3", "property": "orbital make-up of the electronic states", "method": {"name": "r²SCAN+rVV10, with Löwdin's projections of the states", "program": "our DFT code", "known_error": "In our tests on 61 crystals, our DFT code and VASP agreed within 0.05 eV on a centre and 1 point on a share nine times in ten, but another choice of orbitals often changes a share by 10 to 60% of itself, and typically moves a centre by 0.1 eV, or by 0.3 for an early metal's d and 0.7 for a metal's p."}, "notes": ["Our DFT code projects the states on free atoms' orbitals, made orthogonal by Löwdin's method, and our own script averages over energy, so counts and shares are approximate.", "A shell's centre is the mean energy of the middle 80% of its filled states, over all its element's atoms, and its marks are the means around their 10% and 90% points. Its count includes its share of the bonds, so a formally empty shell has one too.", "Energies are from the valence-band top, and states are counted down to −17 eV. A shell may have gaps between its marks, so its centre is a mean and needn't be a level. Weight in a distant band can pull a mark far out, and the centre too.", "The shares of the highest filled and the lowest empty state are means over any states that are degenerate with them. Those within 0.3 eV can differ, since a flatter band nearby can outweigh that state.", "The rest of the states lies in shells that aren't named, such as most elements' outer s, or in no orbital, as between the atoms.", "These states are calculated without spin–orbit coupling, which would split I 5p.", "The remaining notes are on the crystal's structure and ground state.", "In a crystal of molecules, the gap in r²SCAN+rVV10 was typically 35 to 45% narrower than by G₀W₀ in our tests.", "With spin–orbit coupling a gap in r²SCAN+rVV10 is usually too narrow, so it needn't be nearer the real one than the gap without."], "caution": "The crystal's structure or ground state is in some doubt; see the notes after the results.", "structure": {"cell": {"a": 10.572, "c": 9.447}, "sites": [["Ge", "2d", "1/3", "2/3", 0.0646], ["Ge", "6g", 0.1753, 0.4599, 0.7671], ["S", "6g", 0.1094, 0.6139, 0.6787], ["S", "6g", 0.1616, 0.4427, 1.0012], ["I", "2d", "1/3", "2/3", 0.3289], ["I", "6g", -0.0107, 0.2113, 0.6806]], "relaxed_in": "r²SCAN+rVV10", "starting_structure": "a calculated one from the Materials Project"}, "values": {"filled_shells": {"Ge 4s": {"electrons_per_atom": 1.2, "centre_eV": -9.64, "lower_mark_eV": -14.1, "upper_mark_eV": -6.0}, "Ge 4p": {"electrons_per_atom": 2.2, "centre_eV": null, "lower_mark_eV": null, "upper_mark_eV": -2.1}, "S 3p": {"electrons_per_atom": 4.5, "centre_eV": -2.06, "lower_mark_eV": null, "upper_mark_eV": -0.3}, "I 5p": {"electrons_per_atom": 5.1, "centre_eV": -1.31, "lower_mark_eV": -3.6, "upper_mark_eV": -0.2}}, "shares_within_0.3_eV_of_the_valence_band_top_percent": {"I 5p": 52, "S 3p": 46, "Ge 4p": 1, "the rest": 1}, "shares_within_0.3_eV_of_the_conduction_band_bottom_percent": {"I 5p": 47, "Ge 4s": 22, "Ge 4p": 20, "S 3p": 2, "the rest": 9}, "shares_of_the_highest_filled_state_percent": {"I 5p": 72, "S 3p": 27, "the rest": 1}, "shares_of_the_lowest_empty_state_percent": {"I 5p": 43, "Ge 4s": 28, "Ge 4p": 15, "S 3p": 4, "the rest": 9}}, "ground_state": {"method": "r²SCAN+rVV10", "program": "our DFT code", "energy_above_hull_meV_per_atom": 7, "magnetic_order": "none"}, "notes_on_the_results": {"notes": ["Part of Ge 4p lies far down, among the s bands, which pull its lower mark down to −12.6 eV, and can pull its centre too, which comes out at −5.69 eV, so neither is given as a value.", "Part of S 3p lies far down, among the s bands, which pull its lower mark down to −5.6 eV, so that isn't given as a value.", "The remaining notes are on the crystal's structure and ground state.", "The ground state's band edges weren't searched for again with spin–orbit coupling, so its gap with that may be too wide."]}, "run_times": {"this_property": ["Our DFT code, r²SCAN+rVV10 single point with density of states (28 atoms, 3×3×3 k-mesh, 6×6×6 k-mesh for the density of states): 99 s on 16 vCPUs (Intel Xeon)."]}}